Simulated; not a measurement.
{"material": "amorphous Si₀.₇Al₀.₃O₀.₇₄N₀.₇₄ on SiGe₃", "family": "amorphous insulators on silicon, germanium and other cubic channels", "design": {"channel": "SiGe3", "host": "Si", "guest": "Al", "share": 0.3, "nitrogen": 0.5}, "what": "one cell of amorphous Si₀.₇Al₀.₃O₀.₇₄N₀.₇₄", "formula": "Al15N37O37Si35", "method": "Quenched from the melt with the learned potential PET-MAD, which also gave the vibrations, and relaxed with its cell in r²SCAN (our DFT code). The gap with vibrations is from one snapshot, so its difference from the gap at rest is noisy. A gap is at Γ. It passes over one filled level for every 20 anions, and up to as many empty ones that are spread over fewer than ten atoms. The optical permittivity is from r²SCAN in VASP.", "check_against_measurements": {"summary": "This method failed its check, against internal photoemission from one group on 12 channels and photoemission from seven groups on silicon. Between channels, a change in the insulator's conduction edge over the channel's valence edge was 0.68 eV off (root mean square), where 0.5 was allowed and predicting no change gives 0.70. A change of insulator was 0.69 eV off for electrons, against 0.64, and 0.87 for holes, against 0.92. Without silica, both were about twice as far off as predicting no change. Against internal photoemission, the conduction edges of insulators other than silica lay 0.5 eV too low on silicon, on average, and 0.5 eV too high on germanium. Barriers for holes were 0.7 eV too high on average, and Al₂O₃'s and HfO₂'s on silicon 0.9 to 2.3 eV too high. Nine of the alloy channels weren't compared, SiGe among them. The channel's gap, which the barrier for electrons subtracts, is unchecked, as are the density, the permittivity and the bonds.", "properties": {}}, "caveats": ["By our own rule, a cell is partly crystallised if its cations' strongest Bragg peak is over half a perfect crystal's. Glassy ones have 0.15 to 0.4 of it, and some lie between.", "The hybrid's gaps of these glasses can miss those of real films by about 2 eV either way. Silica's is 9.9 eV against a measured 8.9 (Afanas'ev and Stesmans, 2000)."], "quench_ps": 13.8, "partly_crystallised": false, "density_g_cm3": 2.616, "optical_permittivity_zz": 3.066, "gap_ev": {"r2scan": 3.53, "hse06": 4.434, "dielectric_dependent_pbe0": 5.847, "dielectric_dependent_pbe0_with_vibrations": 5.482}, "cations": {"Al": {"anions_around": 4.0, "median_bond_angstrom": 1.845}, "Si": {"anions_around": 4.0, "median_bond_angstrom": 1.697}}, "largest_force_left_ev_angstrom": 0.048, "structure_from_learned_potential": {"lattice_angstrom": [[11.679, 0.0, 0.0], [0.0, 11.679, 0.0], [0.0, 0.0, 11.679]], "sites_fractional": [["Si", 0.5053, 0.7054, 0.3255], ["O", 0.8679, 0.2453, 0.1627], ["O", 0.3547, 0.7685, 0.5948], ["N", 0.19, 0.0777, 0.6309], ["Si", 0.7595, 0.2004, 0.5238], ["Al", 0.561, 0.6924, 0.926], ["N", 0.0502, 0.7777, 0.538], ["Si", 0.4956, 0.0567, 0.4868], ["Si", 0.5687, 0.31, 0.1551], ["Si", 0.3117, 0.167, 0.6396], ["Si", 0.5577, 0.0768, 0.0182], ["N", 0.2265, 0.4055, 0.0327], ["O", 0.0211, 0.188, 0.7553], ["N", 0.4494, 0.3919, 0.1272], ["O", 0.0453, 0.7585, 0.3088], ["Si", 0.813, 0.4703, 0.8319], ["Si", 0.8212, 0.6934, 0.8249], ["N", 0.438, 0.6192, 0.4339], ["Al", 0.2107, 0.9365, 0.223], ["Si", 0.3238, 0.6589, 0.5206], ["N", 0.8908, 0.7717, 0.7207], ["Si", 0.4118, 0.8913, 0.9105], ["O", 0.1255, 0.3932, 0.8073], ["N", 0.1863, 0.9277, 0.3791], ["N", 0.4761, 0.798, 0.9981], ["O", 0.1136, 0.9707, 0.0865], ["O", 0.6544, 0.0438, 0.9284], ["Si", 0.9975, 0.6485, 0.9718], ["O", 0.5878, 0.7499, 0.6375], ["N", 0.2106, 0.0873, 0.8937], ["Si", 0.8891, 0.398, 0.6024], ["N", 0.737, 0.0813, 0.2659], ["N", 0.612, 0.4435, 0.3956], ["Si", 0.2213, 0.5441, 0.0745], ["O", 0.6181, 0.7622, 0.3954], ["O", 0.704, 0.9483, 0.617], ["O", 0.7092, 0.7414, 0.9161], ["N", 0.4375, 0.8066, 0.2493], ["N", 0.8454, 0.1859, 0.9079], ["Al", 0.7366, 0.4929, 0.482], ["Si", 0.6132, 0.6198, 0.7013], ["N", 0.0694, 0.93, 0.8464], ["N", 0.6745, 0.417, 0.1654], ["Si", 0.6192, 0.1277, 0.3316], ["Si", 0.4733, 0.5371, 0.1158], ["Si", 0.2965, 0.4131, 0.5476], ["Si", 0.4616, 0.9496, 0.2341], ["Al", 0.2148, 0.5474, 0.3445], ["Al", 0.9703, 0.0051, 0.1138], ["Si", 0.795, 0.0509, 0.9265], ["O", 0.3639, 0.2301, 0.9899], ["N", 0.5176, 0.0226, 0.3443], ["O", 0.2232, 0.6836, 0.4205], ["N", 0.1293, 0.1796, 0.4025], ["N", 0.8086, 0.1543, 0.6572], ["Al", 0.3632, 0.7647, 0.1062], ["O", 0.2121, 0.7901, 0.1653], ["O", 0.2782, 0.5489, 0.5913], ["Si", 0.7079, 0.4994, 0.0479], ["Al", 0.7999, 0.7564, 0.0584], ["N", 0.2494, 0.3029, 0.6215], ["N", 0.9144, 0.7666, 0.9323], ["O", 0.7666, 0.3437, 0.541], ["N", 0.7405, 0.5825, 0.7629], ["Al", 0.7307, 0.9586, 0.1711], ["Al", 0.6601, 0.8386, 0.5297], ["O", 0.6126, 0.5411, 0.5827], ["Al", 0.7655, 0.7391, 0.3379], ["Si", 0.8825, 0.2217, 0.7716], ["N", 0.1202, 0.5742, 0.9662], ["O", 0.2781, 0.2546, 0.2044], ["N", 0.3524, 0.6078, 0.0852], ["O", 0.911, 0.5724, 0.8762], ["Si", 0.5138, 0.4989, 0.4811], ["N", 0.84, 0.975, 0.811], ["Si", 0.1192, 0.8051, 0.4221], ["O", 0.7876, 0.6056, 0.0813], ["Si", 0.461, 0.8391, 0.653], ["Al", 0.868, 0.2981, 0.0195], ["N", 0.5489, 0.6013, 0.2294], ["Si", 0.8135, 0.0071, 0.6704], ["Si", 0.3437, 0.1428, 0.883], ["O", 0.9215, 0.956, 0.5972], ["O", 0.5681, 0.9871, 0.1313], ["Si", 0.8626, 0.1533, 0.2684], ["N", 0.8344, 0.982, 0.049], ["Al", 0.1107, 0.3035, 0.69], ["Al", 0.1171, 0.0619, 0.7634], ["O", 0.5766, 0.559, 0.0121], ["Al", 0.2324, 0.2757, 0.3414], ["N", 0.8704, 0.3697, 0.745], ["Si", 0.0104, 0.2294, 0.4591], ["O", 0.3417, 0.9944, 0.1806], ["N", 0.7668, 0.8119, 0.2021], ["N", 0.2485, 0.4152, 0.407], ["O", 0.865, 0.5239, 0.5529], ["Si", 0.1108, 0.4211, 0.9392], ["O", 0.5622, 0.2412, 0.2739], ["O", 0.5172, 0.6252, 0.7972], ["Si", 0.9233, 0.8138, 0.5796], ["O", 0.5096, 0.9229, 0.5452], ["O", 0.4364, 0.0364, 0.9546], ["O", 0.998, 0.7004, 0.105], ["N", 0.8749, 0.195, 0.4143], ["Si", 0.3244, 0.3159, 0.0889], ["N", 0.4363, 0.8907, 0.7753], ["O", 0.9974, 0.3669, 0.9938], ["N", 0.7625, 0.41, 0.9521], ["Al", 0.2092, 0.0544, 0.4771], ["O", 0.9672, 0.0632, 0.2455], ["O", 0.7628, 0.5825, 0.3407], ["Si", 0.9414, 0.8691, 0.8264], ["O", 0.8071, 0.7863, 0.4858], ["O", 0.2777, 0.8742, 0.9644], ["N", 0.0081, 0.3264, 0.5645], ["N", 0.394, 0.1683, 0.7561], ["Si", 0.6532, 0.5102, 0.2772], ["O", 0.4369, 0.4065, 0.5443], ["Si", 0.1685, 0.9622, 0.9487], ["Si", 0.1017, 0.704, 0.1966], ["N", 0.1576, 0.5715, 0.2066], ["O", 0.5816, 0.2076, 0.0586], ["N", 0.368, 0.119, 0.5063], ["N", 0.6309, 0.1443, 0.4791]]}, "structure_after_r2scan": {"lattice_angstrom": [[11.684, -0.12, -0.089], [-0.12, 11.702, 0.09], [-0.089, 0.09, 11.601]], "sites_fractional": [["Si", 0.5051, 0.7036, 0.3246], ["O", 0.8638, 0.2513, 0.1635], ["O", 0.3591, 0.7647, 0.5962], ["N", 0.1919, 0.0717, 0.632], ["Si", 0.7614, 0.2024, 0.5215], ["Al", 0.5576, 0.6944, 0.9228], ["N", 0.0506, 0.7771, 0.5417], ["Si", 0.4943, 0.0593, 0.4858], ["Si", 0.5677, 0.3107, 0.1526], ["Si", 0.3121, 0.1644, 0.6403], ["Si", 0.5581, 0.0778, 0.0175], ["N", 0.2229, 0.4044, 0.0352], ["O", 0.0241, 0.1914, 0.7555], ["N", 0.4484, 0.391, 0.1255], ["O", 0.045, 0.7525, 0.3115], ["Si", 0.8125, 0.4703, 0.8307], ["Si", 0.819, 0.6941, 0.8257], ["N", 0.4375, 0.617, 0.4337], ["Al", 0.2113, 0.9324, 0.2228], ["Si", 0.3265, 0.6557, 0.5225], ["N", 0.8882, 0.7741, 0.721], ["Si", 0.4112, 0.8905, 0.9111], ["O", 0.1254, 0.4017, 0.8051], ["N", 0.1868, 0.9252, 0.3792], ["N", 0.4739, 0.7956, 0.9989], ["O", 0.1134, 0.9688, 0.0882], ["O", 0.6536, 0.0461, 0.9283], ["Si", 0.9951, 0.6478, 0.9739], ["O", 0.5902, 0.7525, 0.6376], ["N", 0.2115, 0.0874, 0.8939], ["Si", 0.8918, 0.4014, 0.6012], ["N", 0.7368, 0.0802, 0.2648], ["N", 0.6104, 0.4434, 0.3965], ["Si", 0.218, 0.5415, 0.0796], ["O", 0.6192, 0.7621, 0.3945], ["O", 0.7081, 0.9522, 0.6074], ["O", 0.7069, 0.7419, 0.9135], ["N", 0.4366, 0.8054, 0.2497], ["N", 0.8461, 0.1868, 0.9074], ["Al", 0.7366, 0.4949, 0.4823], ["Si", 0.6128, 0.6207, 0.7004], ["N", 0.0662, 0.9321, 0.8484], ["N", 0.6725, 0.4192, 0.1653], ["Si", 0.6202, 0.1266, 0.3294], ["Si", 0.4719, 0.5365, 0.1153], ["Si", 0.3001, 0.4094, 0.5499], ["Si", 0.4609, 0.9482, 0.2335], ["Al", 0.2175, 0.5441, 0.3478], ["Al", 0.9709, 0.0054, 0.1135], ["Si", 0.7941, 0.0513, 0.925], ["O", 0.3618, 0.2317, 0.9891], ["N", 0.5159, 0.0227, 0.3438], ["O", 0.2225, 0.6808, 0.4244], ["N", 0.1275, 0.1792, 0.4054], ["N", 0.8126, 0.1558, 0.6551], ["Al", 0.3616, 0.7622, 0.1068], ["O", 0.2107, 0.7866, 0.1663], ["O", 0.2811, 0.544, 0.5929], ["Si", 0.7058, 0.5, 0.0454], ["Al", 0.7997, 0.7571, 0.0585], ["N", 0.2495, 0.3, 0.625], ["N", 0.9124, 0.7661, 0.9337], ["O", 0.7695, 0.3455, 0.5374], ["N", 0.7394, 0.5827, 0.7629], ["Al", 0.7309, 0.9577, 0.1704], ["Al", 0.6615, 0.8396, 0.5266], ["O", 0.6138, 0.5441, 0.5816], ["Al", 0.7672, 0.7393, 0.3388], ["Si", 0.8852, 0.2235, 0.7714], ["N", 0.1169, 0.5745, 0.97], ["O", 0.2798, 0.2501, 0.2062], ["N", 0.3498, 0.6055, 0.089], ["O", 0.9099, 0.5737, 0.8763], ["Si", 0.5139, 0.497, 0.4812], ["N", 0.8377, 0.9759, 0.8101], ["Si", 0.1196, 0.8019, 0.4247], ["O", 0.7876, 0.6059, 0.0786], ["Si", 0.4644, 0.8392, 0.6537], ["Al", 0.8648, 0.2999, 0.0182], ["N", 0.5484, 0.6019, 0.2287], ["Si", 0.8166, 0.009, 0.6675], ["Si", 0.345, 0.1435, 0.8827], ["O", 0.9261, 0.9583, 0.599], ["O", 0.5679, 0.9865, 0.1313], ["Si", 0.8623, 0.1554, 0.2671], ["N", 0.8341, 0.9812, 0.0482], ["Al", 0.1121, 0.3098, 0.6909], ["Al", 0.1164, 0.0628, 0.763], ["O", 0.574, 0.5596, 0.0103], ["Al", 0.2375, 0.271, 0.3448], ["N", 0.8714, 0.3716, 0.7444], ["Si", 0.0114, 0.2318, 0.4601], ["O", 0.3414, 0.9915, 0.1781], ["N", 0.7679, 0.812, 0.2016], ["N", 0.2556, 0.4113, 0.4068], ["O", 0.867, 0.5275, 0.5529], ["Si", 0.1094, 0.4241, 0.9383], ["O", 0.564, 0.2401, 0.2718], ["O", 0.5154, 0.6243, 0.7937], ["Si", 0.9252, 0.8161, 0.5809], ["O", 0.5091, 0.9252, 0.5458], ["O", 0.4356, 0.0363, 0.9553], ["O", 0.9964, 0.6965, 0.1075], ["N", 0.8754, 0.197, 0.4135], ["Si", 0.3222, 0.3143, 0.089], ["N", 0.4418, 0.8892, 0.7766], ["O", 0.9944, 0.3679, 0.9884], ["N", 0.7592, 0.4101, 0.9511], ["Al", 0.2074, 0.0514, 0.4776], ["O", 0.9666, 0.0686, 0.2425], ["O", 0.7625, 0.5837, 0.3412], ["Si", 0.938, 0.8708, 0.8273], ["O", 0.8088, 0.7883, 0.4859], ["O", 0.2763, 0.8742, 0.9635], ["N", 0.0096, 0.3318, 0.5623], ["N", 0.3972, 0.1663, 0.756], ["Si", 0.6515, 0.5105, 0.2768], ["O", 0.4402, 0.405, 0.5511], ["Si", 0.1684, 0.9625, 0.9499], ["Si", 0.1007, 0.6994, 0.1999], ["N", 0.1544, 0.5676, 0.2108], ["O", 0.5805, 0.2087, 0.0566], ["N", 0.3667, 0.1205, 0.5042], ["N", 0.6315, 0.1457, 0.4774]]}, "run_times": ["r²SCAN and HSE06 on the channel's crystal in our DFT code (8 atoms): 227 s on 16 vCPUs (AMD EPYC).", "melt, quench and vibrations of the glass with PET-MAD, 6 runs (124 atoms): 2,562 to 3,800 s each on 4 vCPUs (AMD EPYC).", "r²SCAN relaxation of the glass in our DFT code, 6 runs (124 atoms): 82 to 322 s each on 16 vCPUs (AMD EPYC, Intel Xeon).", "levels of the glass in our DFT code, once with HSE06 and twice with dielectric-dependent PBE0, 6 runs (124 atoms): 240 to 288 s each on 16 vCPUs (AMD EPYC).", "melt and quench of the insulator on the channel with PET-MAD, 10 runs (257 atoms): 611 to 1,524 s each on 16 vCPUs (AMD EPYC, Intel Xeon).", "r²SCAN relaxation of the stack in our DFT code, 10 runs (257 atoms): 231 to 495 s each on 16 vCPUs (AMD EPYC, Intel Xeon)."]}